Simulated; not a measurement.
{"formula": "Hf2Fe3Ir", "space_group": "P6_3/mmc", "property": "optical response and colour of a metal", "method": {"name": "r²SCAN", "program": "dft", "known_error": "In our tests on 21 metals, its reflectance near 633 nm missed the measured one by 4 percentage points in the median, but by 19 to 28 in copper, TiN and AuAl₂, and in an earlier test by 38 in VN."}, "notes": ["The spectrum is that of independent particles, without local fields or spin–orbit coupling. The free electrons' damping isn't calculated, but taken as 0.1 eV. The transitions between bands are smeared by 0.1 eV, and their lifetimes, which would smooth peaks and dips, are left out.", "A reflectance is a flat surface's at normal incidence, and the colour is that of its mirror reflection in daylight. They and ε are means over polarisations. The film is free-standing and has that mean ε, and the sunlight is AM1.5G. The sphere is far smaller than the wavelength, and a value for a range is a mean over photon energy.", "These are the figures of the magnetic order that is given, and can change much with that order. The plasma energy and colour can be far off if the moments are false.", "The lowest plasmon is taken as the first energy at which ε₁ rises through zero with an ε₂ under 2, or under 5 if that zero is sharp. The strongest peak of energy loss can lie far higher. Over 8 eV ε₁ often grazes zero, so the plasmon can be many eV wide, and another zero could have counted. Its energy hasn't been tested against measurement.", "The remaining notes are on the crystal's structure and ground state.", "r²SCAN puts the magnetic metals Cr, Fe and Co too low in energy beside many of their compounds, so one that has been made can seem unstable, most of all where that element is among its competing phases.", "r²SCAN can give a metal moments that are too large, or that the real one lacks, and can choose the wrong order."], "values": {"unscreened_plasma_energy_of_free_electrons_eV": 3.03, "polarisation_of_plasmon_and_onset": "none, as they are those of the mean ε", "lowest_plasmon_eV": 18.78, "interband_onset_eV": null, "reflectance_percent": {"450 nm": 58, "550 nm": 58, "633 nm": 60, "650 nm": 61}, "permittivity_at_633_nm": {"ε1": -1.6, "ε2": 29}, "interband_ε2": {"0.5 eV": 54, "0.75 eV": 66, "1 eV": 53, "1.25 eV": 46, "1.5 eV": 38, "2 eV": 28, "3 eV": 17, "5 eV": 8.9}, "plasmonic_quality_−ε1/ε2_at_633_nm": 0.05, "colour_CIELAB": {"L*": 81, "a*": 1, "b*": 1, "C*": 1}, "sunlight_absorbed_by_an_opaque_piece_percent": 38, "daylight_through_a_10_nm_film_percent": 17, "width_of_hyperbolic_range_eV": 0.0, "absorption_of_a_small_sphere_in_water_um2_per_um3": {"400 to 700 nm": 12, "700 to 1350 nm": 3.5}, "mean_interband_ε2_from_800_to_2500_nm": 52}, "structure": {"cell": {"a": 4.951, "c": 8.391}, "sites": [["Hf", "4f", "1/3", "2/3", 0.0644], ["Fe", "6h", 0.8281, 0.6562, 0.25], ["Ir", "2a", 0, 0, 0]], "relaxed_in": "r²SCAN", "starting_structure": "a calculated one from the Alexandria database"}, "ground_state": {"method": "r²SCAN", "program": "dft", "energy_above_hull_meV_per_atom": 38, "magnetic_order": "antiferromagnetic"}, "notes_on_the_results": {"notes": ["The mean ε₁ first rises through zero at 0.38 eV, but with an ε₂ of 75 that is too damped to count as a plasmon. The lowest zero that is sharp, or has little loss, is the plasmon at 18.78 eV.", "Up to 8 eV, the mean ε₂ of the transitions between bands has a local peak of 69 at 0.8 eV. It is already over 1 at 0.3 eV, the lowest energy that is looked at, so no onset is given. A clear window, in which it stays under 1 just above the plasmon, is looked for only where the plasmon lies under 5 eV.", "At 633 nm, by axis, ε is −2.9 + 30i across c and 1.2 + 28i along c. Depending on the polarisation, it reflects 62% across c and 58% along c, a contrast of 3 points by the unrounded values.", "The absorption of a small sphere of it in water has no strong, clear peak between 0.5 and 5 eV, but rises to 58 μm² per μm³ by 5 eV. The sphere's plasmon needs ε₁ near −3.5 and a small ε₂.", "From 1.39 eV to 1.66 eV, ε₁ is negative for one polarisation and positive for another, and that is the widest of several such stretches. But to count as hyperbolic it has to be larger in size than ε₂ in both, and no such range is 0.05 eV wide. Within that stretch it comes nearest at 1.59 eV, where ε is −2.0 + 33i across c and 1.8 + 34i along c."]}, "run_times": {"this_property": ["r²SCAN single point with independent-particle optics (12 atoms, 600 k-points, 233 bands, k·p interpolation between the k-points, spin-polarised): 2.4 min on 16 vCPUs (AMD EPYC)."]}}